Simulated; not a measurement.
{"series": "Guests making the same hops into vacancies of amorphous Ti₄₂C₁₇N₄₁, in which only the guest changes", "guest": "Li", "host": "amorphous Ti₄₂C₁₇N₄₁", "what": "One Li atom on a site of Ti, hopping into a vacancy of that site's element beside it. A real glass needn't diffuse by vacancies, which can close up, above all when it's warm.", "method": "Plane-wave PAW DFT in our DFT code, in neutral cells at the host's own lattice, with a Gaussian smearing of 0.1 eV and no vibrational terms. r²SCAN relaxed the atoms to about 0.025 eV/Å, and ran climbing-image elastic bands to 0.06, at the one k-point (¼, ¼, ¼) and without the program's default test that a top has only one unstable direction. Its energies are single points with a search for lower electronic states, on a shifted 2×2×2 mesh, with a smooth cutoff centred on 510 eV, and are extrapolated to no smearing. PBEsol and RPBE have the same structures, scaled to the host's volume in that functional, with no relaxation or search of their own, so a very low barrier can come out negative. They start from r²SCAN's state, or for a foreign guest from V to Ni afresh, with a moment on it.", "search": "The learned potential PET-MAD-S 1.6 tried 24 random vacancies, each with up to three of its nearest like atoms. 22 stayed open at both ends of a hop with a barrier, and each took its easiest such hop. r²SCAN ran 12 of them for the host's own atom, and these are among those that it confirmed. So they aren't a fair sample of all its sites, and probably favour that atom over a guest. A guest starts from that atom's band. The potential also relaxed three bowed paths for it, and r²SCAN ran the lowest that went another way, if that was about as low. Other neighbours' hops, and the vacancy's way back round the guest, weren't tried.", "definitions": "The substitution energy is that of exchanging a host atom for the guest, with both elements as reservoirs. It and the binding count from any lower state to which the host relaxed once its atom was put back (host_settled_by_eV). A vacancy's formation energy is against its own element too. The binding is positive where the guest makes the vacancy cheaper to form. The barrier is the path's top over its start. The activation over the host's own atom is the guest's barrier, less that atom's on the same hop and less the binding. An element's reference is its crystal, relaxed in each functional: body-centred cubic Li; hexagonal close-packed Ti. A rate is (kT/h) exp(−barrier/kT), with that prefactor assumed, for a guest that is already at the start. It ignores the hop back, and so is no rate of diffusion. Neighbours lie within 0.45 Å of the sum of the two covalent radii. Charges and volumes are Bader's, and are null where the program warned of unstable basins at or beside the guest, and for Be, whose charges proved erratic. Moments are Hirshfeld's, and in a host that is otherwise no magnet a small one on the cell alone may be an artefact. atoms_near lists those within 3.6 Å of the guest, by their x, y and z from it in Å. band is at the one k-point, and gives each image's distance of the guest from its start in Å, and its energy in eV. Of the other bands, an unfinished one was usually stopped as too high, so its top is no saddle, and one to no well ends under 0.05 eV below its top. band's_warnings are the program's own codes. estimated_change_at_a_relaxed_volume_eV comes from the pressures and the bulk modulus, and isn't included in any value.", "lab_check": "This sort of host hasn't been checked. In metallic glasses, changes between guests in the main method's mean activation over the host's own atom missed those in measured activation energies of diffusion by 105% of their size.", "known_errors": "Sites differ, and one guest's barriers in one host scatter by a median 60% of their mean. A missed path leaves a barrier too high. Twice as many bowed paths from another seed moved 48 barriers by a mean of 0.000 eV (0.0% of their mean size). Going from the one k-point to the mesh moved 1309 barriers of voids and vacancies by a mean of 0.05 eV (5% of their mean size), and a 3×3×3 mesh then moved 16 voids' barriers by a mean of 0.02 eV (1% of their mean size). VASP's r²SCAN, on the same structures, differed from 23 barriers by a mean of 0.005 eV (0.5% of their mean size). The test of a top's order left 13 voids' barriers unchanged, 12 of them in metallic glasses. Three more, in trial cells of nitrides, gave no comparison, as the repeat found a lower start. No larger cell was tried.", "the_host": {"cells": "3 periodic cells with no surface, chosen from four or five for a low energy and no strong Bragg peak, though so small a cell can be partly ordered or demixed. Learned potentials quenched them from the melt (NEP89, under 1 GPa, at about 100 K/ps; PET-MAD-S 1.6 at about 800 K/ps), with springs to keep hot anions from pairing. The learned PET-MAD-S 1.6 annealed each briefly and kept whichever of 380 or more local disturbances, swaps of unlike atoms among them, lowered it, and r²SCAN relaxed it to about zero stress. Such a glass can still settle further, and a deposited film can be more porous, less pure or crystalline.", "atoms_in_a_cell": {"C": 20, "N": 50, "Ti": 50}, "in_r²SCAN_without_spin": {"density_g_cm3": 4.28, "one_cell's_rough_bulk_modulus_GPa": 150, "states_at_the_Fermi_level_per_eV_and_atom": 0.25, "mean_Bader_charges_e": {"C": -0.75, "N": -1.59, "Ti": 1.89}}}, "over_the_hops": {"on_Ti_sites": {"substitution_energy_eV": {"count": 4, "mean": {"r²SCAN": 2.14, "PBEsol": 2.46, "RPBE": 1.88}, "r²SCAN's_range": [1.74, 2.64], "r²SCAN's_standard_error": 0.19, "methods'_agreement_beyond_0.05_eV": {"on_each_member's_sign": {"agree": 4, "disagree": 0}, "on_each_pair's_order": {"agree": 5, "disagree": 1}}}, "binding_to_the_vacancy_eV": {"count": 1, "mean": {"r²SCAN": 0.4, "PBEsol": 0.36, "RPBE": 0.38}, "methods'_agreement_beyond_0.05_eV": {"on_each_member's_sign": {"agree": 1, "disagree": 0}}}, "barrier_eV": {"count": 2, "mean": {"r²SCAN": 0.4, "PBEsol": 0.37, "RPBE": 0.37}, "r²SCAN's_range": [0.37, 0.43], "r²SCAN's_standard_error": 0.03, "methods'_agreement_beyond_0.05_eV": {"on_each_member's_sign": {"agree": 2, "disagree": 0}, "on_each_pair's_order": {"agree": 0, "disagree": 0, "too_close_to_tell": 1}}}, "activation_over_the_host's_own_atom_eV": {"count": 1, "mean": {"r²SCAN": -1.26, "PBEsol": -1.14, "RPBE": -1.22}, "methods'_agreement_beyond_0.05_eV": {"on_each_member's_sign": {"agree": 1, "disagree": 0}}}}}, "hops": [{"hop": 1, "cell": 1, "between_sites_of": "Ti", "left_the_site": "With no vacancy beside it, the guest slid 1.2 Å off the site.", "no_binding": "The guest's places with and without the vacancy are 1.1 Å apart, so the difference between two sites might count as binding.", "barrier_eV": {"r²SCAN": 0.37, "PBEsol": 0.38, "RPBE": 0.35}, "end_over_start_eV": {"r²SCAN": 0.14, "PBEsol": 0.11, "RPBE": 0.14}, "substitution_energy_eV": {"r²SCAN": 2.06, "PBEsol": 2.5, "RPBE": 1.72}, "barrier_of_the_host's_own_atom_eV": {"r²SCAN": 1.7, "PBEsol": 1.65, "RPBE": 1.57}, "vacancy's_formation_energy_with_no_guest_eV": {"r²SCAN": 4.59, "PBEsol": 5.22, "RPBE": 3.99}, "log10_of_the_hop's_rate_per_s": {"100 °C": {"r²SCAN": 7.8, "PBEsol": 7.8, "RPBE": 8.2, "spread": 0.4}, "400 °C": {"r²SCAN": 10.3, "PBEsol": 10.3, "RPBE": 10.5, "spread": 0.2}}, "in_r²SCAN": {"with_no_vacancy": {"distance_from_the_site_Å": 1.2, "neighbours": {"N": {"count": 5, "shortest_Å": 2.04, "mean_Å": 2.13}, "Ti": {"count": 6, "shortest_Å": 2.66, "mean_Å": 2.82}}, "charge_e": 0.88, "volume_Å³": 3.0, "moment_μB": 0.0}, "at_the_start": {"neighbours": {"C": {"count": 1, "shortest_Å": 2.28, "mean_Å": 2.28}, "N": {"count": 3, "shortest_Å": 1.93, "mean_Å": 2.06}, "Ti": {"count": 6, "shortest_Å": 2.77, "mean_Å": 3.0}}, "charge_e": 0.89, "volume_Å³": 3.2, "moment_μB": 0.0, "atoms_near": "N -0.97 1.09 1.26; N 1.96 0.40 0.11; N -1.74 0.44 -1.37; C 0.47 -1.66 1.49; Ti 2.37 -1.24 0.72; N 0.91 0.22 -2.61; Ti -2.40 1.42 0.03; Ti -0.75 -0.63 -2.65; N -0.64 -2.40 -1.49; Ti 0.14 -3.09 0.14; Ti 2.46 2.07 0.41; N 1.12 2.91 -1.02; Ti -0.42 2.90 1.50; Ti -1.63 0.84 3.02; Ti -1.29 -2.16 2.55"}, "at_the_top": {"neighbours": {"C": {"count": 1, "shortest_Å": 1.98, "mean_Å": 1.98}, "N": {"count": 2, "shortest_Å": 1.8, "mean_Å": 1.85}, "Ti": {"count": 6, "shortest_Å": 2.58, "mean_Å": 2.99}}, "charge_e": 0.87, "volume_Å³": 3.0, "moment_μB": 0.0, "atoms_near": "N -1.53 0.92 0.25; N 1.64 0.15 -0.93; C 0.07 -1.94 0.41; Ti 2.01 -1.54 -0.44; N 0.97 2.36 1.06; Ti 2.01 1.87 -0.67; Ti -0.98 2.73 0.52; Ti -2.15 0.64 2.01; C -0.57 0.12 3.18; Ti -2.87 1.20 -1.05; Ti -1.71 -2.37 1.48; N -2.28 0.23 -2.47; N 2.67 -1.38 1.54; Ti -0.34 -3.32 -0.94; N 0.68 2.69 -2.11; Ti 1.18 -2.77 1.97"}, "moving_most_across_the_top": "the guest", "at_the_end": {"neighbours": {"C": {"count": 2, "shortest_Å": 2.19, "mean_Å": 2.32}, "N": {"count": 3, "shortest_Å": 2.01, "mean_Å": 2.1}, "Ti": {"count": 6, "shortest_Å": 2.68, "mean_Å": 2.93}}, "charge_e": 0.88, "volume_Å³": 3.1, "moment_μB": 0.0}, "jump_Å": 2.16, "neighbours_left_behind": 4, "other_atoms_that_moved_over_1_Å": [], "band": [[0.0, 0.0], [0.2, 0.03], [0.6, 0.23], [0.8, 0.31], [1.2, 0.4], [1.9, 0.22], [2.2, 0.17]], "moved_with_spin": false, "rise_in_the_cell's_pressure_from_start_to_top_GPa": 0.25, "estimated_change_at_a_relaxed_volume_eV": {"barrier": -0.03}}}, {"hop": 2, "cell": 2, "between_sites_of": "Ti", "no_barrier": "The guest hardly rests at its start, as its path rises by under 0.05 eV, on the band or in the single points.", "no_binding": "The pair falls from its start with hardly any barrier, so that is no resting place.", "substitution_energy_eV": {"r²SCAN": 2.64, "PBEsol": 2.88, "RPBE": 2.39}, "barrier_of_the_host's_own_atom_eV": {"PBEsol": 1.84, "RPBE": 1.67}, "vacancy's_formation_energy_with_no_guest_eV": {"r²SCAN": 3.32, "PBEsol": 3.8, "RPBE": 2.87}, "in_r²SCAN": {"with_no_vacancy": {"distance_from_the_site_Å": 0.1, "neighbours": {"C": {"count": 1, "shortest_Å": 2.18, "mean_Å": 2.18}, "N": {"count": 4, "shortest_Å": 1.97, "mean_Å": 2.08}, "Ti": {"count": 8, "shortest_Å": 2.65, "mean_Å": 3.01}}, "charge_e": 0.88, "volume_Å³": 2.8, "moment_μB": 0.0}, "at_the_start": {"neighbours": {"C": {"count": 1, "shortest_Å": 2.13, "mean_Å": 2.13}, "N": {"count": 4, "shortest_Å": 2.05, "mean_Å": 2.12}, "Ti": {"count": 6, "shortest_Å": 2.73, "mean_Å": 2.98}}, "charge_e": 0.89, "volume_Å³": 3.0, "moment_μB": 0.0, "atoms_near": "N 1.65 -0.49 1.11; N 1.03 0.66 -1.69; N -0.95 -1.55 -1.06; C -1.59 1.18 -0.80; N -1.44 -0.44 1.68; Ti -0.55 0.51 -2.62; Ti -2.09 -1.92 0.57; Ti 0.43 -1.46 2.46; N 0.92 2.83 0.03; Ti -2.74 0.82 1.18; Ti 2.34 1.88 -0.93; Ti 2.93 -1.10 -0.24; N 1.76 -2.23 -1.39; C -2.14 2.33 -0.82; N -0.61 -3.08 1.13; Ti -0.13 -3.34 -0.92; Ti 2.68 0.68 2.17"}}}, {"hop": 3, "cell": 2, "between_sites_of": "Ti", "no_barrier": "The guest hardly rests at its start, as its path rises by under 0.05 eV, on the band or in the single points.", "no_binding": "The guest's places with and without the vacancy are 1.3 Å apart, so the difference between two sites might count as binding.", "doubts": ["At the start, the guest lies over 1 Å from its place in the hop of the host's own atom."], "substitution_energy_eV": {"r²SCAN": 1.74, "PBEsol": 2.13, "RPBE": 1.57}, "barrier_of_the_host's_own_atom_eV": {"r²SCAN": 0.81, "PBEsol": 0.87, "RPBE": 0.83}, "vacancy's_formation_energy_with_no_guest_eV": {"r²SCAN": 4.2, "PBEsol": 4.57, "RPBE": 3.5}, "in_r²SCAN": {"with_no_vacancy": {"distance_from_the_site_Å": 0.2, "neighbours": {"C": {"count": 2, "shortest_Å": 2.25, "mean_Å": 2.32}, "N": {"count": 3, "shortest_Å": 2.0, "mean_Å": 2.03}, "Ti": {"count": 8, "shortest_Å": 2.68, "mean_Å": 2.86}}, "charge_e": 0.86, "volume_Å³": 2.8, "moment_μB": 0.0}, "at_the_start": {"neighbours": {"C": {"count": 1, "shortest_Å": 2.15, "mean_Å": 2.15}, "N": {"count": 3, "shortest_Å": 2.0, "mean_Å": 2.12}, "Ti": {"count": 7, "shortest_Å": 2.56, "mean_Å": 3.01}}, "charge_e": 0.87, "volume_Å³": 3.2, "moment_μB": 0.0}}}, {"hop": 4, "cell": 3, "between_sites_of": "Ti", "barrier_eV": {"r²SCAN": 0.43, "PBEsol": 0.37, "RPBE": 0.4}, "end_over_start_eV": {"r²SCAN": -0.22, "PBEsol": -0.29, "RPBE": -0.19}, "substitution_energy_eV": {"r²SCAN": 2.11, "PBEsol": 2.32, "RPBE": 1.82}, "binding_to_the_vacancy_eV": {"r²SCAN": 0.4, "PBEsol": 0.36, "RPBE": 0.38}, "activation_over_the_host's_own_atom_eV": {"r²SCAN": -1.26, "PBEsol": -1.14, "RPBE": -1.22}, "barrier_of_the_host's_own_atom_eV": {"r²SCAN": 1.29, "PBEsol": 1.15, "RPBE": 1.25}, "vacancy's_formation_energy_with_no_guest_eV": {"r²SCAN": 3.02, "PBEsol": 3.43, "RPBE": 2.49}, "log10_of_the_hop's_rate_per_s": {"100 °C": {"r²SCAN": 7.1, "PBEsol": 7.9, "RPBE": 7.5, "spread": 0.8}, "400 °C": {"r²SCAN": 9.9, "PBEsol": 10.4, "RPBE": 10.2, "spread": 0.5}}, "in_r²SCAN": {"with_no_vacancy": {"distance_from_the_site_Å": 0.1, "neighbours": {"C": {"count": 3, "shortest_Å": 2.01, "mean_Å": 2.2}, "N": {"count": 3, "shortest_Å": 1.87, "mean_Å": 2.06}, "Ti": {"count": 6, "shortest_Å": 2.59, "mean_Å": 2.9}}, "charge_e": 0.87, "volume_Å³": 2.7, "moment_μB": 0.0}, "at_the_start": {"neighbours": {"C": {"count": 3, "shortest_Å": 1.99, "mean_Å": 2.19}, "N": {"count": 3, "shortest_Å": 1.91, "mean_Å": 2.09}, "Ti": {"count": 6, "shortest_Å": 2.62, "mean_Å": 2.9}}, "charge_e": 0.86, "volume_Å³": 2.7, "moment_μB": 0.0, "atoms_near": "N -1.78 0.56 0.40; C -0.64 -1.81 -0.54; N 0.92 1.40 -1.17; C 1.49 -0.29 1.49; N 2.18 -0.69 0.41; C -0.54 -1.51 -1.85; Ti 2.10 1.50 0.42; Ti -0.52 2.53 -0.69; N 0.54 2.30 1.39; Ti -2.62 -0.99 -0.48; Ti 1.29 -2.55 -0.41; Ti 0.90 0.95 2.92; Ti -2.16 -0.04 2.37"}, "at_the_top": {"neighbours": {"C": {"count": 2, "shortest_Å": 2.05, "mean_Å": 2.05}, "N": {"count": 2, "shortest_Å": 1.8, "mean_Å": 1.96}, "Ti": {"count": 7, "shortest_Å": 2.61, "mean_Å": 3.05}}, "charge_e": 0.88, "volume_Å³": 2.9, "moment_μB": 0.0, "atoms_near": "N 0.45 1.73 -0.25; C -1.18 -1.62 0.41; C -1.22 -1.36 -0.93; N 1.57 -0.46 1.34; C 0.91 -0.03 2.40; Ti 0.70 -2.43 0.63; Ti 1.54 1.80 1.38; N 1.85 -1.64 -1.19; N -2.29 0.80 1.28; Ti -1.09 2.70 0.27; Ti -3.10 -0.70 0.44; Ti -1.69 -0.55 -2.71; Ti 0.57 -2.31 -2.30; Ti 3.11 -1.10 0.18; N -0.04 2.55 2.33; N 0.19 -0.56 -3.44; Ti 1.47 2.98 -1.28"}, "moving_most_across_the_top": "the guest", "at_the_end": {"neighbours": {"N": {"count": 4, "shortest_Å": 1.9, "mean_Å": 2.08}, "Ti": {"count": 8, "shortest_Å": 2.73, "mean_Å": 3.03}}, "charge_e": 0.88, "volume_Å³": 3.0, "moment_μB": 0.0}, "jump_Å": 2.85, "neighbours_left_behind": 9, "other_atoms_that_moved_over_1_Å": [], "band": [[0.0, 0.0], [0.2, 0.03], [0.5, 0.18], [0.8, 0.32], [1.1, 0.42], [1.4, 0.36], [1.8, 0.19], [2.1, 0.07], [2.3, -0.03], [2.6, -0.17], [2.9, -0.24]], "moved_with_spin": false, "rise_in_the_cell's_pressure_from_start_to_top_GPa": -0.06, "estimated_change_at_a_relaxed_volume_eV": {"barrier": 0.0}}}], "run_times": ["r²SCAN relaxations and elastic bands in our DFT code, for a hop into a vacancy, 4 runs (119 atoms): 29 to 48 s each on one H200.", "searches for lower electronic states, and single points in r²SCAN, PBEsol and RPBE, in our DFT code, 7 runs (119 to 120 atoms): 31 to 98 s each on one H200.", "a search for paths on the learned potential PET-MAD-S 1.6, 4 runs (119 atoms): 552 to 706 s each on 4 vCPUs (AMD EPYC).", "r²SCAN relaxations and elastic bands in our DFT code, for a hop into a vacancy, 4 runs (119 atoms): 463 to 1,140 s each on 16 vCPUs (AMD EPYC 9755, Intel Xeon).", "searches for lower electronic states, and single points in r²SCAN, PBEsol and RPBE, in our DFT code, 4 runs (119 atoms): 73 to 107 s each on one H100.", "r²SCAN relaxations in our DFT code, of a guest on the host's site, 4 runs (120 atoms): 202 to 322 s each on 8 vCPUs (Intel Xeon).", "searches for lower electronic states, and single points in r²SCAN, PBEsol and RPBE, in our DFT code, 4 runs (120 atoms): 912 to 1,218 s each on 16 vCPUs (AMD EPYC 9755, Intel Xeon, Intel Xeon 6975P-C).", "r²SCAN relaxation of an element's crystal in our DFT code, 2 runs (1 to 2 atoms): 8 to 12 s each on 8 vCPUs (AMD EPYC).", "PBEsol relaxation of an element's crystal in our DFT code, 2 runs (1 to 2 atoms): 7 to 8 s each on 8 vCPUs (AMD EPYC).", "RPBE relaxation of an element's crystal in our DFT code, 2 runs (1 to 2 atoms): 6 to 8 s each on 8 vCPUs (AMD EPYC)."]}